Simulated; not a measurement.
{"formula": "KTbGeS4", "space_group": "P2_1", "property": "Raman spectrum", "method": {"name": "harmonic modes at Γ, from force constants by displacements in r²SCAN+rVV10, and Born charges and Raman tensors by perturbation theory in r²SCAN, with Placzek's formula for a powder's areas at 532 nm and 300 K, off resonance", "program": "Our DFT code, with our own scripts for the modes, their symmetries and their areas", "known_error": "In our tests on 40 insulators, half of 110 measured Raman lines were met within 1.4%, and nine in ten within 7%; the line of largest area was the one that is measured strongest in 8 of 10 crystals (whose spectra we took from memory), and no efficiency was set against a measured one."}, "notes": ["Strongest means of largest area. Widths aren't calculated, and a narrow line may stand taller.", "Only a few kinds of bond are examined in naming a mode's motion, so it may also stretch others.", "Our tests of these vibrations against measurement had no crystal with a partly filled 4f shell in the core.", "Stability away from Γ wasn't calculated.", "The remaining notes are on the crystal's structure and ground state.", "Tb is calculated as trivalent, with its 4f electrons held in the core, so their moment and levels are left out. Its PAW file is pslibrary's, regenerated with an added f projector that was set by agreement with VASP.", "The gap in r²SCAN+rVV10 is usually too narrow, but the 4f levels that are left out, above all Pr's and Tb's, can really lie inside a wide gap, and make the real one narrower still."], "caution": "Some of these results are doubtful; see the notes after them.", "values": {"lines_allowed_by_symmetry": 39, "strongest_line_cm-1": 384, "strongest_line_percent_of_area": 21, "strongest_line_efficiency_1e-9_per_cm_per_sr": 430, "total_efficiency_1e-9_per_cm_per_sr": 2100, "lines": [{"frequency_cm-1": 73, "symmetry": "A", "area_percent_of_strongest": 2, "kinetic_energy_and_motion": "K 79%"}, {"frequency_cm-1": 75, "symmetry": "A", "area_percent_of_strongest": 1, "kinetic_energy_and_motion": "Tb 48%, K 31%"}, {"frequency_cm-1": 76, "symmetry": "B", "area_percent_of_strongest": "<1", "kinetic_energy_and_motion": "K 74%"}, {"frequency_cm-1": 79, "symmetry": "B", "area_percent_of_strongest": 2, "kinetic_energy_and_motion": "K 60%, S 18%"}, {"frequency_cm-1": 80, "symmetry": "B", "area_percent_of_strongest": 5, "kinetic_energy_and_motion": "Tb 61%, Ge 17%"}, {"frequency_cm-1": 83, "symmetry": "A", "area_percent_of_strongest": 2, "kinetic_energy_and_motion": "Tb 46%, K 20%, Ge 19%"}, {"frequency_cm-1": 86, "symmetry": "A", "area_percent_of_strongest": 5, "kinetic_energy_and_motion": "Tb 47%, K 27%, S 20%"}, {"frequency_cm-1": 96, "symmetry": "A", "area_percent_of_strongest": 8, "kinetic_energy_and_motion": "S 46%, Tb 29%, Ge 17%"}, {"frequency_cm-1": 105, "symmetry": "A", "area_percent_of_strongest": 7, "kinetic_energy_and_motion": "K 46%, Ge 25%, S 20%"}, {"frequency_cm-1": 107, "symmetry": "B", "area_percent_of_strongest": 2, "kinetic_energy_and_motion": "K 37%, S 32%, Tb 22%"}, {"frequency_cm-1": 121, "symmetry": "B", "area_percent_of_strongest": 4, "kinetic_energy_and_motion": "Tb 33%, Ge 30%, S 29%"}, {"frequency_cm-1": 123, "symmetry": "A", "area_percent_of_strongest": 10, "kinetic_energy_and_motion": "S 81%; turns GeS₄ groups"}, {"frequency_cm-1": 127, "symmetry": "B", "area_percent_of_strongest": 10, "kinetic_energy_and_motion": "S 59%, Ge 18%"}, {"frequency_cm-1": 134, "symmetry": "A", "area_percent_of_strongest": 8, "kinetic_energy_and_motion": "K 49%, Ge 26%, S 22%"}, {"frequency_cm-1": 138, "symmetry": "B", "area_percent_of_strongest": "<1", "kinetic_energy_and_motion": "K 75%"}, {"frequency_cm-1": 141, "symmetry": "B", "area_percent_of_strongest": "<1", "kinetic_energy_and_motion": "Tb 46%, S 27%, Ge 25%"}, {"frequency_cm-1": 143, "symmetry": "A", "area_percent_of_strongest": 14, "kinetic_energy_and_motion": "S 50%, Tb 26%"}, {"frequency_cm-1": 152, "symmetry": "A", "area_percent_of_strongest": "<1", "kinetic_energy_and_motion": "S 60%, Ge 27%"}, {"frequency_cm-1": 157, "symmetry": "B", "area_percent_of_strongest": "<1", "kinetic_energy_and_motion": "S 98%; turns GeS₄ groups"}, {"frequency_cm-1": 172, "symmetry": "A", "area_percent_of_strongest": 5, "kinetic_energy_and_motion": "S 82%; stretches Tb–S"}, {"frequency_cm-1": 190, "symmetry": "B", "area_percent_of_strongest": 1, "kinetic_energy_and_motion": "S 97%; turns GeS₄ groups"}, {"frequency_cm-1": 196, "symmetry": "A", "area_percent_of_strongest": 6, "kinetic_energy_and_motion": "S 87%; stretches Tb–S"}, {"frequency_cm-1": 200, "symmetry": "A", "area_percent_of_strongest": 5, "kinetic_energy_and_motion": "S 91%; stretches Tb–S"}, {"frequency_cm-1": 211, "symmetry": "B", "area_percent_of_strongest": 9, "kinetic_energy_and_motion": "S 90%; bends GeS₄ groups"}, {"frequency_cm-1": 220, "symmetry": "B", "area_percent_of_strongest": 10, "kinetic_energy_and_motion": "S 92%; bends GeS₄ groups"}, {"frequency_cm-1": 234, "symmetry": "A", "area_percent_of_strongest": 22, "kinetic_energy_and_motion": "S 94%; bends GeS₄ groups"}, {"frequency_cm-1": 236, "symmetry": "B", "area_percent_of_strongest": 5, "kinetic_energy_and_motion": "S 81%; bends GeS₄ groups"}, {"frequency_cm-1": 248, "symmetry": "B", "area_percent_of_strongest": 7, "kinetic_energy_and_motion": "S 84%; bends GeS₄ groups"}, {"frequency_cm-1": 251, "symmetry": "A", "area_percent_of_strongest": 40, "kinetic_energy_and_motion": "S 88%; bends GeS₄ groups"}, {"frequency_cm-1": 266, "symmetry": "A", "area_percent_of_strongest": 17, "kinetic_energy_and_motion": "S 90%; bends GeS₄ groups"}, {"frequency_cm-1": 280, "symmetry": "B", "area_percent_of_strongest": 1, "kinetic_energy_and_motion": "S 92%; bends GeS₄ groups"}, {"frequency_cm-1": 380, "symmetry": "A", "area_percent_of_strongest": 69, "kinetic_energy_and_motion": "S 79%, Ge 21%; stretches Ge–S"}, {"frequency_cm-1": 382, "symmetry": "B", "area_percent_of_strongest": 51, "kinetic_energy_and_motion": "S 71%, Ge 29%; stretches Ge–S antisymmetrically"}, {"frequency_cm-1": 384, "symmetry": "A", "area_percent_of_strongest": 100, "kinetic_energy_and_motion": "S 90%; stretches Ge–S"}, {"frequency_cm-1": 388, "symmetry": "B", "area_percent_of_strongest": 4, "kinetic_energy_and_motion": "S 97%; stretches Ge–S symmetrically"}, {"frequency_cm-1": 408, "symmetry": "A", "area_percent_of_strongest": 15, "kinetic_energy_and_motion": "S 68%, Ge 31%; stretches Ge–S antisymmetrically"}, {"frequency_cm-1": 413, "symmetry": "B", "area_percent_of_strongest": 2, "kinetic_energy_and_motion": "S 67%, Ge 32%; stretches Ge–S antisymmetrically"}, {"frequency_cm-1": 425, "symmetry": "B", "area_percent_of_strongest": "<1", "kinetic_energy_and_motion": "S 66%, Ge 33%; stretches Ge–S antisymmetrically"}, {"frequency_cm-1": 426, "symmetry": "A", "area_percent_of_strongest": 22, "kinetic_energy_and_motion": "S 66%, Ge 34%; stretches Ge–S antisymmetrically"}], "optical_modes_by_where_symmetry_allows_them": {"Raman and infrared": "20A + 19B"}, "mean_electronic_permittivity": 4.57}, "structure": {"cell": {"a": 6.466, "b": 6.64, "c": 8.518, "beta": 107.81}, "sites": [["K", "2a", 0.2389, 0, 0.4374], ["Tb", "2a", 0.2707, 0.0145, 0.9478], ["Ge", "2a", 0.2782, 0.4805, 0.1781], ["S", "2a", 0.0682, 0.4172, 0.9247], ["S", "2a", 0.0769, 0.478, 0.3415], ["S", "2a", 0.4714, 0.7413, 0.7767], ["S", "2a", 0.4854, 0.7517, 0.2067]], "relaxed_in": "r²SCAN+rVV10", "starting_structure": "a measured one from the Crystallography Open Database"}, "ground_state": {"method": "r²SCAN+rVV10", "program": "our DFT code", "energy_above_hull_meV_per_atom": 0, "magnetic_order_without_4f_moments": "none"}, "notes_on_the_results": {"notes": ["The line at 380 cm⁻¹ is 69% as strong as the strongest, so the calculation's error could make them change places.", "In the vibration at 384 cm⁻¹, with the largest move of an atom taken as 0.1 Å, the first-order changes of length include 0.00 to +0.12 Å for Ge–S (2.18 to 2.22 Å long, and changing most at 2.22), −0.01 to +0.02 Å for Tb–S (2.79 to 2.96 Å long, and changing most at 2.87) and −0.06 to +0.01 Å for K–S (3.16 to 3.64 Å long, and changing most at 3.16).", "For the three strongest lines, the sites with at least 15% of the kinetic energy are: S3 (57%) and S1 (18%) in the A line at 384 cm⁻¹; S4 (50%), Ge (21%) and S1 (17%) in the A line at 380 cm⁻¹; S4 (39%), Ge (29%) and S3 (22%) in the B line at 382 cm⁻¹. An element's sites are numbered in the structure's order.", "With a least direct gap of only 2.87 eV in r²SCAN+rVV10, the Raman strengths are rough, and in our test a gap of 1.2 eV gave ZnO the wrong strongest line. They grow fast as a gap narrows, so any error in the gap shows in them, and a laser of 2.33 eV that is near the real gap, or above it, gives other strengths, by resonance.", "Polar modes are given at their transverse frequencies, with only the Raman area that is scattered within about 15 cm⁻¹ of those. Their longitudinal and oblique waves scatter at other frequencies, up to 447 cm⁻¹, and are left out of the lines, the total and the shares."]}, "run_times": {"this_property": ["Our DFT code, r²SCAN+rVV10 finite-difference Γ-point phonons with their ground state (14 atoms, 48 k-points): 18 min on 16 vCPUs (AMD EPYC).", "Our DFT code, r²SCAN DFPT permittivity and Born charges with their ground state (14 atoms, 48 k-points, 192-point k-mesh for the field's response in a reduced basis, 640-point k-mesh for the sum of the electric susceptibility): 2.8 min on 16 vCPUs (AMD EPYC).", "Our DFT code, r²SCAN DFPT Raman tensors and χ⁽²⁾ with their ground state (14 atoms, 48 k-points, 144-point k-mesh for the field's response in a reduced basis): 22 min on 16 vCPUs (Intel Xeon).", "Together these used 11 vCPU-hours."]}}